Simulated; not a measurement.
{"formula": "Ca3YMn4O12", "space_group": "Pm", "property": "magnetic moments under pressure", "method": {"name": "r²SCAN+U (U = 1.7 eV on Mn), from cells of slightly less and more volume with the shape and atoms relaxed, at 0 K", "program": "dft", "known_error": "In our tests of r²SCAN on three strongly magnetic metals, the net moment's fall with pressure was within 12% of the measured one in two of them, but three times too small in YFe₂, and in 29 crystals whose d ln m/d ln V was 1 or more, another meta-GGA found no magnetic order in half, and typically differed by a factor of two in the rest."}, "notes": ["The remaining notes are on the crystal's structure and ground state.", "r²SCAN+U can choose the wrong magnetic order, or give one to a crystal that really has none."], "caution": "The crystal's structure or ground state is in some doubt; see the notes after the results.", "structure": {"cell": {"a": 5.276, "b": 7.471, "c": 5.371, "beta": 90.36}, "sites": [["Ca", "1a", 0, 0, 0], ["Ca", "1a", 0.4805, 0, 0.4981], ["Ca", "1b", 0.501, 0.5, 0.5889], ["Y", "1b", 0.9812, 0.5, 0.0982], ["Mn", "2c", 0.4899, 0.2484, 0.0427], ["Mn", "2c", 0.9927, 0.2483, 0.5466], ["O", "1a", 0.5666, 0, 0.0642], ["O", "1a", 0.9131, 0, 0.5614], ["O", "1b", 0.0677, 0.5, 0.5233], ["O", "1b", 0.4059, 0.5, 0.0256], ["O", "2c", 0.1958, 0.2169, 0.2493], ["O", "2c", 0.2854, 0.2105, 0.7513], ["O", "2c", 0.7065, 0.2967, 0.3272], ["O", "2c", 0.7869, 0.2945, 0.8378]], "relaxed_in": "r²SCAN+U (U = 1.7 eV on Mn)", "starting_structure": "a guess, made by putting other elements into another crystal's structure, and relaxing or resizing it with learned potentials"}, "values": {"log_moment_slope_with_log_volume": 0.55, "hydrostatic_bulk_modulus_GPa": 186}, "ground_state": {"method": "r²SCAN+U", "program": "dft", "energy_above_hull_meV_per_atom": 2, "magnetic_order": "ferromagnetic"}, "notes_on_the_results": {"notes": ["With 2% less and more volume (steps of 0.02 in ln V), and the shape and atoms relaxed, in the same magnetic order, the pressure changes by +3.90 and −3.54 GPa, which is a bulk modulus of 186 GPa. Each 1% of volume changes a by 0.31%, b by 0.30% and c by 0.38%, and the angles too.", "The integral of the spin density's size, which is 0.73 μB per atom, changes by −1.03% when squeezed and by +1.15% when stretched, so d ln m/d ln V is 0.55. The net moment doesn't change.", "The remaining notes are on the crystal's structure and ground state.", "The ground state's Fermi level lies about 0.6 eV above a gap of about 0.8 eV, with 1 electron between them for every 20 atoms.", "The crystal comes out as a metal with its U, which suits insulators: a U favours moments, and an order of charges or orbitals that would open a gap can be missed."]}, "run_times": {"this_property": ["r²SCAN+U relaxation in a fixed cell, 7 runs (20 atoms, 420 k-points, spin-polarised): from 78 s (2 steps) to 2.5 min (4 steps) on 16 vCPUs (AMD EPYC), summing to 14 min."]}}